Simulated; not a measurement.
{"formula": "Al2O3", "space_group": "R-3c", "property": "sound speeds, the Debye temperature, and rough estimates of the thermal conductivity", "method": {"name": "Christoffel's equation for sound, starting from the crystal as relaxed in MS2", "program": "VASP 6.6.1", "run_in": "MS2", "by_quantity": ["Debye temperature, longitudinal speed of sound, transverse speed of sound: MS2, from the elastic constants"], "in_general": "The elastic constants, from strained cells in the ground state's own method, give the speeds and the Debye temperature. Cahill's model gives the conductivity of a glass, and Slack's formula a rough one for the crystal, with no scattering calculated and the anharmonicity guessed from Poisson's ratio. In our test on 51 measured crystals, with r²SCAN's elastic constants, Slack's was typically off by a factor of 2.6, either way. The ground state's own program gives the stresses. Our own scripts fit the elastic constants to them, and apply the published formulas."}, "values": {"longitudinal_sound_speed_of_a_polycrystal_in_km/s": 10.88, "shear_sound_speed_of_a_polycrystal_in_km/s": 6.39, "Debye_mean_of_the_sound_speeds_in_km/s": 7.07, "highest_sound_speed_in_any_direction_in_km/s": 11.25, "lowest_sound_speed_in_any_direction_in_km/s": 5.83, "acoustic_impedance_of_a_polycrystal_in_MRayl": 43.5, "Debye_temperature_from_the_elastic_constants_in_K": 1032, "least_lattice_thermal_conductivity_at_300_K_by_Cahill's_model_in_W/(m_K)": 1.8, "lattice_thermal_conductivity_at_300_K_by_Slack's_formula_in_W/(m_K)": 51.2}, "structure": {"cell": {"a": 4.758, "c": 12.97}, "sites": [["Al", "12c", 0, 0, 0.148], ["O", "18e", 0.3059, 0, 0.25]], "relaxed_in": "MS2", "starting_structure": "a measured one from the Crystallography Open Database"}, "notes_on_the_results": {"notes": ["Sound, from the elastic constants by VASP's MS2: in a polycrystal 10.88 km/s lengthwise and 6.39 in shear, from a bulk modulus of 256 GPa, a shear modulus of 163 GPa and a density of 4.00 g/cm³. Its acoustic impedance is 43.5 MRayl.", "The three waves' speeds in km/s are 11.15, 6.70 and 5.83 along a; 11.13, 6.11 and 6.11 along c. Over all directions they range from 5.83 to 11.25.", "Debye temperature: 1032 K, from a mean speed of 7.07 km/s, which is over the single crystal's directions and weights the slowest waves most.", "Cahill's model gives 1.80 W/(m K) at 300 K for the conductivity that its lattice would have as a glass, which is roughly the least that it could have.", "Slack's formula gives 51 W/(m K) at 300 K, for 10 atoms in the primitive cell and a Grüneisen parameter of 1.44, which is only guessed from Poisson's ratio, 0.24. No scattering of phonons was calculated."]}, "run_times": {"this_calculation": ["The learned potential PET-OMat, finite-difference Hessian to precondition DFT's relaxation, 4 runs (10 atoms): 8 to 9 s each on 4 vCPUs (Intel Xeon), summing to 33 s.", "VASP, MS2 relaxation in a fixed cell for the elastic constants, 4 runs (10 atoms, 6×6×6 k-mesh, 3 steps): 88 s to 3.2 min each on 16 vCPUs (AMD EPYC), summing to 8.6 min.", "Together these used 2.3 vCPU-hours."]}}